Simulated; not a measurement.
{"material": "amorphous Si₈₂Y₁₈ oxide", "family": "silicate glasses and oxynitrides", "design": {"base": "Si", "second": "Y", "second_percent": 18, "third": null, "third_percent": 0, "fourth": null, "fourth_percent": 0, "nitrogen": 0}, "nominal_atomic_percent": {"O": 65.64, "Si": 28.18, "Y": 6.19}, "method": "One cell of this glass, which learned potentials quenched from the melt and DFT then relaxed. One cell's values scatter about the glass's. Springs kept the hot anions from pairing. So fast a quench leaves more disorder than a real glass has, and the composition may really crystallise or unmix. VASP then calculated the cells in r²SCAN+rVV10 at one k-point, without spin. A cell counts as relaxed if no force is over 0.15 eV/Å. A learned potential proposes how the ions follow a strain or a field, and directions in which it slides are pinned. That can leave one cell's modulus a fifth too high. The moduli are Voigt's averages, an upper bound. Neighbours are counted within 1.32 times the cation's usual distance to its three nearest anions, and their means are over the cations. The mean bond length averages each kind of bond's median. The formation energy is from the elements' crystals and molecules, whose runs had their own cutoff and k-meshes, with no correction. The electrons' responses are plain r²SCAN's. The spectrum is of independent electrons on a finer mesh, with the empty bands raised by HSE06's shift. Tauc's line is fitted where α is 30,000 to 200,000 per cm, and no gap is given where it ends well below the cells' lowest transitions. The index is at 633 nm, from ε∞ in a finite field, with that spectrum's dispersion.", "check_against_measurements": {"summary": "Against measurements on dense films and bulk glasses of oxides and oxynitrides, this method's mean error, and its root-mean-square error in a change, were: density 1% low and 5% (45 cases); Young's modulus 18% low and 21% (29 cases); index 1% high and 3% (34 cases); dielectric constant κ 3% low and 37% (76 cases); Tauc gap 13% low and 23% (31 cases, and 1 with no value). Over amorphous materials of all sorts, they were 1% high and 2% for 50 bond lengths, and 1% high and 13% for 53 coordination numbers. No formation energy or thermal conductivity was compared.", "properties": {"density": {"bar": "met", "least_change_taken_as_resolved": "12%"}, "Young's modulus": {"bar": "missed, with an error in a change of 21% (23% among films), against a bar of 11% and 64% for predicting no change", "least_change_taken_as_resolved": "26%"}, "refractive index": {"bar": "missed, with an error in a change of 4.1% among films, against a bar of 3.5% and 19% for predicting no change", "least_change_taken_as_resolved": "7%"}, "dielectric constant κ": {"bar": "missed, with an error in a change of 37% (45% among films), against a bar of 15% and 90% for predicting no change", "least_change_taken_as_resolved": "57%"}, "Tauc gap": {"bar": "missed, with an error in a change of 23%, against a bar of 9% and 39% for predicting no change", "least_change_taken_as_resolved": "26%"}, "mean bond length": {"bar": "missed, with an error in a change of 2.7% among films, against a bar of 2% and 22% for predicting no change", "least_change_taken_as_resolved": "4%"}, "mean coordination number": {"bar": "missed, with an error in a change of 13% (15% among films), against a bar of 10% and 69% for predicting no change", "least_change_taken_as_resolved": "17%"}}}, "atoms_in_the_cell": {"O": 65, "Si": 28, "Y": 6}, "density_g_per_cm3": 2.767, "youngs_modulus_gpa": 70.357, "mean_coordination": 4.235, "mean_bond_length_angstrom": 1.755, "formation_energy_ev_per_atom": -3.098, "static_dielectric_constant": 5.966, "refractive_index": 1.563, "tauc_gap_ev": 6.641, "bulk_modulus_gpa": 49.348, "shear_modulus_gpa": 27.867, "electronic_dielectric_constant": 2.409, "hse06_gap_between_levels_at_gamma_ev": 6.02, "failures": [], "structure_from_the_learned_potential": {"cubic_cell_side_angstrom": 11.23, "positions_angstrom": {"O": [[1.777, 3.526, 6.923], [8.977, 1.51, 5.286], [8.48, 1.304, 7.854], [10.291, 6.69, 10.077], [8.302, 6.305, 6.723], [4.775, 10.492, 6.197], [1.228, 7.769, 7.563], [9.166, 1.063, 2.664], [2.983, 5.916, 6.489], [1.009, 0.151, 9.903], [2.042, 2.316, 11.177], [6.11, 5.76, 2.148], [6.358, 4.826, 5.519], [3.849, 8.211, 7.309], [4.144, 3.538, 5.939], [0.767, 2.494, 8.961], [6.079, 7.923, 10.816], [8.431, 2.232, 0.335], [10.909, 2.232, 0.932], [7.74, 9.139, 5.815], [0.311, 5.518, 5.77], [7.433, 4.697, 0.179], [2.171, 4.403, 4.453], [5.894, 2.382, 4.401], [7.263, 3.119, 9.338], [1.523, 3.543, 2.188], [3.419, 7.334, 0.876], [9.546, 4.118, 10.07], [6.336, 3.123, 1.899], [8.577, 8.617, 11.119], [9.988, 7.889, 4.657], [1.287, 9.54, 4.611], [9.351, 3.672, 2.363], [3.797, 9.03, 4.269], [4.375, 10.215, 8.918], [1.89, 6.949, 4.097], [7.054, 8.271, 2.099], [10.043, 8.999, 6.946], [6.642, 10.345, 0.705], [2.437, 10.481, 7.148], [3.017, 6.389, 9.043], [9.638, 10.38, 4.424], [3.259, 1.376, 9.043], [11.1, 5.436, 3.184], [5.151, 0.797, 2.37], [2.155, 9.499, 11.122], [10.323, 3.03, 6.981], [10.861, 0.463, 6.965], [2.208, 1.708, 4.161], [1.948, 8.831, 2.377], [10.946, 9.239, 10.154], [8.713, 6.227, 2.319], [8.791, 4.942, 4.554], [0.597, 4.606, 11.169], [6.416, 2.632, 6.914], [3.975, 3.165, 2.87], [7.161, 11.134, 3.962], [0.073, 10.635, 1.226], [4.202, 9.814, 1.517], [5.968, 0.965, 8.808], [4.815, 4.576, 0.166], [10.732, 7.854, 1.209], [4.645, 0.58, 11.056], [7.053, 6.954, 4.312], [0.101, 4.98, 8.486]], "Si": [[1.821, 1.586, 9.758], [9.291, 9.089, 5.495], [9.688, 1.518, 6.757], [8.639, 0.456, 4.093], [7.062, 1.981, 8.22], [9.512, 5.068, 3.122], [0.407, 3.511, 7.765], [6.091, 4.515, 1.086], [2.696, 7.073, 7.656], [5.208, 11.0, 1.096], [2.465, 3.057, 3.38], [9.441, 2.249, 1.61], [10.093, 8.053, 11.017], [2.808, 4.396, 6.079], [7.66, 5.79, 5.381], [0.708, 10.236, 11.08], [4.585, 0.5, 9.454], [2.983, 8.812, 1.104], [0.944, 5.676, 4.347], [5.36, 2.323, 2.878], [3.922, 9.821, 7.413], [0.938, 3.209, 0.732], [5.742, 3.362, 5.681], [8.16, 3.513, 10.6], [10.777, 5.131, 10.049], [7.062, 8.766, 0.483], [2.339, 8.487, 3.935], [7.237, 6.772, 2.691]], "Y": [[10.911, 9.193, 2.858], [6.085, 9.446, 4.64], [2.799, 11.085, 5.083], [10.405, 6.783, 6.995], [4.492, 6.497, 10.546], [0.439, 9.966, 7.93]]}}, "structure_relaxed_by_dft": {"cubic_cell_side_angstrom": 11.23, "positions_angstrom": {"O": [[1.781, 3.539, 6.927], [8.988, 1.524, 5.267], [8.481, 1.298, 7.832], [10.301, 6.701, 10.067], [8.318, 6.309, 6.716], [4.764, 10.515, 6.206], [1.226, 7.779, 7.567], [9.195, 1.05, 2.652], [2.982, 5.934, 6.483], [1.037, 0.152, 9.905], [2.059, 2.327, 11.176], [6.097, 5.768, 2.142], [6.363, 4.828, 5.534], [3.846, 8.219, 7.311], [4.141, 3.553, 5.934], [0.769, 2.484, 8.959], [6.065, 7.931, 10.828], [8.425, 2.226, 0.331], [10.913, 2.222, 0.895], [7.734, 9.137, 5.796], [0.293, 5.528, 5.793], [7.413, 4.688, 0.179], [2.157, 4.417, 4.46], [5.893, 2.384, 4.409], [7.285, 3.121, 9.322], [1.501, 3.531, 2.198], [3.421, 7.31, 0.863], [9.546, 4.135, 10.093], [6.325, 3.122, 1.914], [8.578, 8.621, 11.096], [9.975, 7.898, 4.598], [1.29, 9.559, 4.609], [9.372, 3.657, 2.351], [3.801, 9.021, 4.283], [4.373, 10.217, 8.928], [1.868, 6.963, 4.12], [7.084, 8.271, 2.089], [10.044, 8.975, 6.926], [6.655, 10.354, 0.711], [2.43, 10.485, 7.161], [3.007, 6.385, 9.044], [9.641, 10.385, 4.427], [3.278, 1.392, 9.041], [11.095, 5.429, 3.196], [5.137, 0.788, 2.382], [2.171, 9.495, 11.128], [10.327, 3.031, 6.979], [10.865, 0.462, 6.946], [2.17, 1.721, 4.187], [1.962, 8.82, 2.378], [10.959, 9.244, 10.156], [8.707, 6.202, 2.3], [8.779, 4.924, 4.541], [0.602, 4.614, 11.182], [6.395, 2.626, 6.924], [3.958, 3.153, 2.892], [7.168, 11.143, 3.942], [0.093, 10.642, 1.228], [4.224, 9.79, 1.518], [5.985, 0.955, 8.824], [4.793, 4.554, 0.172], [10.729, 7.863, 1.21], [4.641, 0.575, 11.067], [7.061, 6.944, 4.302], [0.105, 4.972, 8.5]], "Si": [[1.837, 1.592, 9.757], [9.287, 9.076, 5.475], [9.693, 1.521, 6.743], [8.652, 0.46, 4.083], [7.066, 1.974, 8.216], [9.512, 5.054, 3.114], [0.411, 3.508, 7.768], [6.072, 4.508, 1.093], [2.696, 7.081, 7.658], [5.213, 10.994, 1.105], [2.444, 3.066, 3.396], [9.453, 2.236, 1.594], [10.097, 8.063, 11.012], [2.806, 4.412, 6.076], [7.666, 5.789, 5.376], [0.729, 10.24, 11.078], [4.593, 0.504, 9.464], [2.998, 8.794, 1.104], [0.923, 5.689, 4.367], [5.348, 2.316, 2.89], [3.92, 9.828, 7.422], [0.944, 3.207, 0.731], [5.74, 3.366, 5.688], [8.157, 3.515, 10.602], [10.785, 5.137, 10.061], [7.066, 8.772, 0.478], [2.34, 8.492, 3.943], [7.239, 6.768, 2.681]], "Y": [[10.917, 9.205, 2.859], [6.07, 9.468, 4.643], [2.777, 11.108, 5.1], [10.404, 6.771, 7.063], [4.504, 6.475, 10.53], [0.428, 9.965, 7.921]]}}, "run_times": ["melt and quench on the learned potential PET-MAD-S 1.6 (with VASP's single points, to correct its pressure), 6 runs (99 atoms): 4,747 to 7,895 s each on 4 vCPUs (AMD EPYC, Intel Xeon).", "r²SCAN+rVV10 relaxation in VASP, 6 runs (99 atoms): 235 to 418 s each on 16 vCPUs (AMD EPYC, Intel Xeon).", "r²SCAN response to a field in VASP, 4 runs (99 atoms): 1,291 to 2,075 s each on 16 vCPUs (AMD EPYC).", "r²SCAN+rVV10 force constants in VASP, 4 runs (99 atoms): 417 to 764 s each on 16 vCPUs (AMD EPYC, Intel Xeon).", "r²SCAN+rVV10 elastic constants in VASP, 6 runs (99 atoms): 729 to 1,672 s each on 16 vCPUs (AMD EPYC).", "HSE06 levels in VASP, 4 runs (99 atoms): 176 to 235 s each on 16 vCPUs (AMD EPYC, Intel Xeon).", "r²SCAN optical spectrum in VASP, 4 runs (99 atoms): 383 to 813 s each on 16 vCPUs (AMD EPYC, Intel Xeon)."]}